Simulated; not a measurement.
{"formula": "Ca3Ni2Zn2Sb4", "space_group": "P-3m1", "property": "magnetic ground state among collinear orders", "method": {"name": "r²SCAN", "program": "dft", "known_error": "On metals of V to Ni other than oxides and halides in our tests, it told rightly whether a magnet has a net moment or is an antiferromagnet in 82 of 96, made strong magnets' net moments 14% too large on average, and gave moments to 13 of 22 that have no magnetic order. Its competing phases and elements may have used any of our builds. Put on one zero, their energies agreed within 0.13 meV per atom in nine of ten, but about one magnetic run in fifty ended in another state."}, "notes": ["The moments are spins alone, and a site's is that within a sphere whose radius is about 0.4 of its atom's shortest bond.", "The values with spin–orbit coupling rest on a further run, with no atom moved and the spins started along c. All the others leave it out.", "Moments that are too large can reverse the polarisation's sign, as they do in iron.", "In our tests r²SCAN made most magnetic metals' net moments too large, a few by over half. A weak moment can be several times too large, and even a large one may not be real."], "caution": "Some of these results are doubtful; see the notes after them.", "values": {"magnetic_order": "ferromagnetic", "kind_of_order_is_decided_in_this_method": false, "net_moment_μB_per_formula_unit": 0.76, "magnetisation_T": 0.034, "site_moments_μB": {"Ni": 0.3}, "spin_polarisation_at_fermi_level_percent": -50, "with_spin_orbit": {"sizes_of_spin_moments_μB": {"Ni": 0.37}, "net_spin_moment_μB_per_formula_unit": 0.97}, "without_it_on_the_same_k_points": {"sizes_of_spin_moments_μB": {"Ni": 0.37}, "net_spin_moment_μB_per_formula_unit": 0.99}, "list_of_orders": [{"order": "parallel spins", "energy_meV_per_magnetic_atom": 0}, {"order": "spins opposed in all of the Ni–Ni pairs at 12.09 Å", "energy_meV_per_magnetic_atom": 0.0}, {"order": "no moments", "energy_meV_per_magnetic_atom": 6.9}]}, "structure": {"cell": {"a": 4.338, "c": 16.095}, "sites": [["Ca", "1a", 0, 0, 0], ["Ca", "2c", 0, 0, 0.2612], ["Ni", "2d", "1/3", "2/3", 0.1327], ["Zn", "2d", "1/3", "2/3", 0.5585], ["Sb", "2d", "1/3", "2/3", 0.3863], ["Sb", "2d", "1/3", "2/3", 0.8683]], "relaxed_in": "r²SCAN", "starting_structure": "a calculated one from the Alexandria database"}, "ground_state": {"method": "r²SCAN", "program": "dft", "energy_above_hull_meV_per_atom": 98}, "notes_on_the_results": {"notes": ["By their coarse meshes of k-points, the list's energies can be several meV off.", "The polarisation is averaged over about 0.1 eV, and is negative since it favours the minority spin.", "The magnetic order is undecided, since the lowest states are too close to rank with confidence. One of them has opposed spins and no net moment, and the values are for another. DFT often gives a metal weak moments that the real one lacks, so this one's may not be real.", "This is the lowest state found from nine collinear starts. The list's distances and energies, per Ni, are from rougher runs with fewer k-points, on the structure relaxed from parallel spins. With the full k-points, and relaxed only where that promised a gain, the best other state lies 0.1 meV per Ni higher."]}}